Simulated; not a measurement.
{"formula": "Ba2Pd5Au12", "space_group": "R-3m", "property": "relaxed structure and formation energy", "method": {"name": "r²SCAN", "program": "dft", "known_error": "On alloys and other crystals with few anions or none in our tests, it missed measured formation enthalpies by 0.05 eV per atom and volumes by 1.5% on average. Its competing phases and elements may have used any of our builds. Put on one zero, their energies agreed within 0.13 meV per atom in nine of ten, but about one magnetic run in fifty ended in another state."}, "notes": ["A learned potential took the relaxation's first steps, and DFT finished it. No distortion of lower symmetry was looked for, except any that an order of spins or orbitals brings, so the crystal may be unstable against one.", "The values with spin–orbit coupling rest on a further run, with no atom moved. All the others leave it out.", "The hull is built from a list of measured and predicted phases of these elements, in the same method. Most of those were relaxed by a learned potential and then loosely by DFT, which in a few left the potential's cell as it was.", "In our tests the cohesive energies of 22 transition metals missed by 0.4 eV per atom on average, and a compound carries its elements' errors in proportion.", "The states at the Fermi level are averaged over about 0.1 eV.", "A label such as Pd1 counts that element's sites, in the structure's order.", "The formation energy is relative to bcc Ba, fcc Pd (ferromagnetic in r²SCAN, unlike the real metal; the moments lower that metal by about 10 meV per Pd atom) and fcc Au.", "Our list of phases has no other structure of this formula, so none was compared."], "structure": {"cell": {"a": 9.629, "c": 13.86}, "sites": [["Ba", "6c", 0, 0, 0.3355], ["Pd", "6c", 0, 0, 0.0985], ["Pd", "9d", 0.5, 0, 0.5], ["Au", "18f", 0.2972, 0, 0], ["Au", "18h", 0.1642, 0.8358, 0.1793]], "relaxed_in": "r²SCAN", "before_relaxation": {"source": "a calculated one from the Alexandria database", "space_group": "R-3m", "cell": {"a": 9.721, "c": 14.029}, "sites": [["Ba", "6c", 0, 0, 0.3356], ["Pd", "6c", 0, 0, 0.0981], ["Pd", "9d", 0.5, 0, 0.5], ["Au", "18f", 0.2955, 0, 0], ["Au", "18h", 0.1643, 0.8357, 0.1802]]}}, "values": {"formation_energy_eV_per_atom": -0.373, "energy_above_hull_meV_per_atom": 3, "cohesive_energy_eV_per_atom": 3.83, "band_gap_eV": 0.0, "states_at_fermi_level_per_eV_per_atom": 0.29, "unenhanced_sommerfeld_coefficient_mJ_per_K2_per_mol_of_atoms": 0.69, "density_g_per_cm3": 14.19, "volume_Å3_per_atom": 19.52, "magnetic_order": "none", "formation_energy_with_spin_orbit_eV_per_atom": -0.375, "band_gap_with_spin_orbit_eV": 0.0, "states_at_fermi_level_with_spin_orbit_per_eV_per_atom": 0.29, "dimensions_of_bonding": 3, "is_polar": false, "nearest_neighbours_Å": {"Pd–Au": 2.73, "Pd–Pd": 2.73, "Ba–Pd": 3.29}, "neighbours": {"Ba": "4 Pd (1 at 3.29 and 3 at 3.63 Å) and 15 Au at 3.40 to 3.74 Å", "Pd1": "4 Pd (1 at 2.73 and 3 at 2.94 Å), 9 Au (3 at 2.96 and 6 at 3.17 Å) and 1 Ba at 3.29 Å", "Pd2": "8 Au (4 at 2.73 and 4 at 2.77 Å), 2 Pd at 2.94 Å and 2 Ba at 3.63 Å [icosahedron]", "Au1": "4 Pd (2 at 2.73 and 2 at 3.17 Å), 6 Au (2 at 2.86, 2 at 2.88 and 2 at 2.89 Å) and 2 Ba at 3.40 Å", "Au2": "3 Pd (2 at 2.77 and 1 at 2.96 Å), 6 Au (2 at 2.84, 2 at 2.88 and 2 at 2.89 Å) and 3 Ba (1 at 3.49, 1 at 3.52 and 1 at 3.74 Å)"}, "lowest_mixture_of_other_formulas": [{"formula": "BaPd2Au3", "space_group": "P6/mmm", "share_of_atoms": 0.488, "formation_energy_eV_per_atom": -0.552, "structure_is_from": "Alexandria"}, {"formula": "Pd3Au8", "space_group": "C2/m", "share_of_atoms": 0.368, "formation_energy_eV_per_atom": -0.099, "structure_is_from": "Alexandria"}, {"formula": "BaAu5", "space_group": "P6/mmm", "share_of_atoms": 0.143, "formation_energy_eV_per_atom": -0.486, "structure_is_from": "the Materials Project"}], "energy_above_that_mixture_meV_per_atom": 3}, "notes_on_the_results": {"notes": ["The relaxed crystal is itself among the listed phases, one from Alexandria.", "No lower state came from starting with parallel spins.", "Its electrons could fill whole bands, but these overlap the next by at least 0.74 eV."]}, "run_times": {"relaxation_and_ground_state": ["The learned potential PET-MAD, first guess at the structure, which DFT may not use (19 atoms): 11 s on 4 vCPUs (AMD EPYC).", "r²SCAN single point, 2 runs (19 atoms): 12 s (108 k-points, light settings) and 49 s (32 k-points, spin-polarised) on 4 vCPUs (Intel Xeon).", "r²SCAN single point, 3 runs (19 atoms): from 12 s to 23 s (both of those: 108 k-points, spin-polarised, light settings) on 16 vCPUs (Intel Xeon), summing to 53 s.", "r²SCAN relaxation (19 atoms, 108 k-points, 5 steps): 15 s on 16 vCPUs (Intel Xeon).", "r²SCAN single point with band energies, 4 runs (19 atoms, 112 k-points): from 29 s (bands at 63 k-points) to 88 s (bands at 107 k-points) on 16 vCPUs (Intel Xeon), summing to 3.7 min.", "r²SCAN single point with density of states (19 atoms, 54 k-points, 432-point k-mesh for the density of states): 38 s on 16 vCPUs (Intel Xeon).", "r²SCAN+SOC single point with density of states (19 atoms, 54 k-points, 432-point k-mesh for the density of states): 78 s on 16 vCPUs (Intel Xeon).", "Together these used 1.9 vCPU-hours."]}}